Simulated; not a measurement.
{"formula": "Sc5Mg2Rh2Ga", "space_group": "P4/mbm", "property": "electric field gradients and quadrupole couplings", "method": {"name": "r²SCAN", "program": "dft", "known_error": "In our tests on 74 crystals, 83 quadrupole couplings of various elements lay typically 10% from the measured ones, and within 25% four times in five, though small ones can be far off."}, "notes": ["The gradients are for atoms at rest. Vzz is the tensor's principal value of largest size. A coupling is the size of eQVzz/h, for the isotope's tabulated quadrupole moment Q (Stone, IAEA, INDC(NDS)-0833, 2021). A site's number counts its element's sites in the structure's order."], "caution": "Some of these results are doubtful; see the notes after them.", "structure": {"cell": {"a": 11.17, "c": 3.351}, "sites": [["Sc", "2c", 0, 0.5, 0.5], ["Sc", "8j", 0.0698, 0.2017, 0.5], ["Mg", "4g", 0.1761, 0.6761, 0], ["Rh", "4g", 0.3703, 0.8703, 0], ["Ga", "2a", 0, 0, 0]], "relaxed_in": "r²SCAN", "starting_structure": "a calculated one from the Alexandria database"}, "values": {"sites": {"Sc1": {"Vzz_1e21_V_per_m2": 4.2, "asymmetry": 0.03, "isotope": "45Sc", "quadrupole_coupling_size_MHz": 22.3, "highest_NQR_line_MHz": 4.78}, "Sc2": {"Vzz_1e21_V_per_m2": 3.41, "asymmetry": 0.59, "isotope": "45Sc", "quadrupole_coupling_size_MHz": 18.2, "highest_NQR_line_MHz": 3.75}, "Mg": {"Vzz_1e21_V_per_m2": -0.55, "asymmetry": 0.82, "isotope": "25Mg", "quadrupole_coupling_size_MHz": 2.65, "highest_NQR_line_MHz": 0.723}, "Rh": {"Vzz_1e21_V_per_m2": 6.74, "asymmetry": 0.78}, "Ga": {"Vzz_1e21_V_per_m2": 4.09, "asymmetry": 0.0, "Vzz_axis": "along c", "isotope": "69Ga", "quadrupole_coupling_size_MHz": 16.9, "highest_NQR_line_MHz": 8.46}}}, "ground_state": {"method": "r²SCAN", "program": "dft", "energy_above_hull_meV_per_atom": 67, "magnetic_order": "none"}, "notes_on_the_results": {"notes": ["At Ga, a coarser mesh of k-points changes the gradient by 12%.", "By Löwdin's projections, Ga's p orbital along the axis of Vzz holds 0.82 electrons, and the two across it 1.06 each on average. These counts move charge from anions to cations, so they compare only between sites with like neighbours, and to about 0.03 electron. In our tests such counts followed large changes of a gradient, but not always those of about 10%.", "At Sc1, Sc2, Mg and Rh, a coarser mesh of k-points may change the gradient by up to a quarter, or by 0.04 × 10²¹ V/m² where it is small.", "Where the asymmetry is near 1, Vzz's sign and axis say little."]}, "run_times": {"this_property": ["r²SCAN single point with electric field gradients, 2 runs (20 atoms): 19 s (416 k-points) and 24 s (256 k-points) on 16 vCPUs (Intel Xeon).", "r²SCAN single point (20 atoms, 256 k-points): 28 s on 16 vCPUs (Intel Xeon).", "Together these used 19 vCPU-minutes."]}}